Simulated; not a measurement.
{"formula": "Ho4Si2O7S3", "space_group": "I4_1/amd", "property": "relaxed structure and formation energy", "method": {"name": "r²SCAN", "program": "our DFT code", "known_error": "On compounds of trivalent lanthanides with 4f in the core in our tests, it missed measured volumes by 1.5% and five formation enthalpies by 0.1 eV per atom on average. Its competing phases and elements may have used any of our builds. Put on one zero, their energies agreed within 0.13 meV per atom in nine of ten, but about one magnetic run in fifty ended in another state."}, "notes": ["A learned potential took the relaxation's first steps, and DFT finished it. No distortion of lower symmetry was looked for, except any that an order of spins or orbitals brings, so the crystal may be unstable against one.", "The hull is built from a list of measured and predicted phases of these elements, in the same method. Most of those were relaxed by a learned potential and then loosely by DFT, which in a few left the potential's cell as it was.", "A label such as Ho1 counts that element's sites, in the structure's order.", "Our list of phases has no other structure of this formula, so none was compared.", "Ho is calculated as trivalent, with its 4f electrons held in the core, so their moment and levels are left out. Its PAW file is pslibrary's, regenerated with an added f projector that was set by agreement with VASP.", "Holding 4f in the core leaves false steps in formation energy from one lanthanide to the next. In our tests against measurement, and relative to La₂O₃, the sesquioxides in plain r²SCAN are bound too weakly by 0.4 eV for each Pr, 0.25 for Nd and 0.1 for Sm, and too strongly by up to 0.1 for Tb to Er and 0.2 for Tm. Gd's and Lu's, with 4f in the valence, are 0.15 and 0.2 too weak on that scale. The steps are smaller in alloys. The energy above the hull mostly cancels these steps. A frozen 4f shell overstates the lanthanides' contraction. In our r²SCAN tests against measured cells, insulators' volumes were typically 2% too large with Pr or Nd and 1 to 2% too small with Dy to Tm, against 0.5% too large with Y, La or Lu.", "The gap in r²SCAN is usually too narrow, but the 4f levels that are left out, above all Pr's and Tb's, can really lie inside a wide gap, and make the real one narrower still."], "values": {"formation_energy_eV_per_atom": -3.191, "energy_above_hull_meV_per_atom": 0, "band_gap_eV": 3.07, "gap_is_direct": true, "least_direct_gap_eV": 3.07, "density_g_per_cm3": 6.73, "volume_Å3_per_atom": 14.24, "magnetic_order_without_4f_moments": "none", "dimensions_of_bonding": 3, "is_polar": false, "nearest_neighbours_Å": {"Si–O": 1.62, "Ho–O": 2.26, "Ho–S": 2.75}, "neighbours": {"Ho1": "6 O (2 at 2.35, 2 at 2.37 and 2 at 2.51 Å) and 3 S (1 at 2.83 and 2 at 2.85 Å)", "Ho2": "3 O (1 at 2.26 and 2 at 2.40 Å) and 5 S (2 at 2.75, 1 at 2.78 and 2 at 3.32 Å) [1 more O at 3.16 Å]", "Si": "4 O (3 at 1.62 and 1 at 1.64 Å) [SiO₄ tetrahedron, angles 102 to 124°]", "O1": "2 Si at 1.62 Å (128° apart)", "O2 and O3": "1 Si at 1.62 to 1.64 Å and 3 Ho at 2.26 to 2.51 Å", "S1": "4 Ho at 2.83 Å", "S2": "4 Ho at 2.78 Å", "S3": "6 Ho (2 at 2.75, 2 at 2.85 and 2 at 3.32 Å)"}, "shortest_distances_of_other_pairs_Å": {"Si–Si": 2.91, "Ho–Si": 3.11, "Ho–Ho": 3.69}, "lowest_mixture_of_other_formulas": [{"formula": "Ho2SiO4S", "space_group": "Pbcm", "share_of_atoms": 0.75, "formation_energy_eV_per_atom": -3.373, "structure_is_from": "the Materials Project"}, {"formula": "Ho2S3", "space_group": "Ia-3", "share_of_atoms": 0.156, "formation_energy_eV_per_atom": -2.411, "structure_is_by_analogy": true}, {"formula": "SiO2", "space_group": "P3_221", "share_of_atoms": 0.094, "formation_energy_eV_per_atom": -3.021, "structure_is_from": "the Materials Project"}], "energy_above_that_mixture_meV_per_atom": -2}, "measured": ["Measured at an unlisted temperature: a = 11.666 Å and c = 13.593 Å (Jiegon Huaxue 21, 157, 2002; COD 1532429). The relaxed volume is 1.5% smaller. In the measured cell, the relaxed fractional coordinates put every atom within 0.04 Å of its measured place.", "Measured: density 6.659 g/cm³ (tetragonal, from X-ray lattice parameters).", "Measured: volume 14.40 Å³/atom (diffraction)."], "structure": {"origin_choice": 2, "cell": {"a": 11.603, "c": 13.541}, "sites": [["Ho", "16g", 0.1723, 0.4223, 0.875], ["Ho", "16h", 0, 0.0135, 0.3406], ["Si", "16h", 0, 0.1246, 0.0959], ["O", "8e", 0, 0.25, 0.1488], ["O", "16h", 0, 0.0166, 0.1737], ["O", "32i", 0.1234, 0.1087, 0.0413], ["S", "4a", 0, 0.75, 0.125], ["S", "4b", 0, 0.25, 0.375], ["S", "16f", 0.3539, 0, 0]], "relaxed_in": "r²SCAN", "before_relaxation": {"source": "a measured one from the Crystallography Open Database", "space_group": "I4_1/amd", "origin_choice": 2, "cell": {"a": 11.666, "c": 13.593}, "sites": [["Ho", "16g", 0.1726, 0.4226, 0.875], ["Ho", "16h", 0, 0.0146, 0.3412], ["Si", "16h", 0, 0.1251, 0.0959], ["O", "8e", 0, 0.25, 0.147], ["O", "16h", 0, 0.0186, 0.1738], ["O", "32i", 0.1213, 0.1104, 0.0403], ["S", "4a", 0, 0.75, 0.125], ["S", "4b", 0, 0.25, 0.375], ["S", "16f", 0.3529, 0, 0]]}}, "notes_on_the_results": {"notes": ["Through its 6 O and 3 S, Ho1 shares faces with 6 Ho, edges with 2 Ho and 2 Si, and corners with 3 Ho and 2 Si. Through its 3 O and 5 S, Ho2 shares faces with 6 Ho, an edge with 1 Ho, and corners with 9 Ho and 3 Si. Through its 4 O, Si shares edges with 2 Ho, and corners with 5 Ho and 1 Si (Si–O–Si 128°).", "The formation energy is relative to hcp Ho (taken without spin, though weak 5d moments would lower that metal by about 20 meV per atom in r²SCAN with 4f frozen), diamond Si, O₂ molecules and orthorhombic S₈.", "The relaxed crystal is itself among the listed phases, one from the Materials Project, and the Materials Project or the COD lists a sample in its space group.", "No moments survive from a start with parallel spins.", "The band gap is direct, at Γ."]}, "run_times": {"relaxation_and_ground_state": ["The learned potential PET-OMat, first guess at the structure, which DFT may not use (64 atoms): 8 s on 4 vCPUs (Intel Xeon).", "Our DFT code, r²SCAN single point, 2 runs (64 atoms): 19 s (16 k-points, spin-polarised) and 22 s (75 k-points) on 16 vCPUs (AMD EPYC).", "Our DFT code, r²SCAN relaxation (64 atoms, 16 k-points, 5 steps): 19 s on 16 vCPUs (AMD EPYC).", "Our DFT code, r²SCAN single point with band energies, 2 runs (64 atoms, 16 k-points): 16 s (bands at 3 k-points) and 33 s (bands at 32 k-points) on 16 vCPUs (AMD EPYC).", "Together these used 30 vCPU-minutes."]}}